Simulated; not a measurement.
{"material": "amorphous SiO₂/largely crystalline HfO₂ with an oxide layer of 50% Ga and 50% Sr", "family": "dipole layers between amorphous silica and largely crystalline hafnia", "design": {"dopant": "Sr", "codopant": "Ga", "share": 50}, "added_cations_1e14_per_cm2": {"Ga": 3.63, "Sr": 3.63}, "method": "Learned potentials made this structure. NEP89 quenched the two films, and PET-MAD relaxed them, and then, with every mass set to 25 u, melted the middle of the stack at 5000 K, held it at 3200 K for 4.5 ps, cooled it to 1400 K in 9 ps and then to 100 K, and relaxed it. r²SCAN at 500 eV (PAW, Γ point, dipole correction) then relaxed it for up to 12 steps, towards 0.12 eV/Å. Atoms tagged 0 stayed where the potentials put them, and those tagged 2 moved as one body. The undoped stacks' and crystalline oxides' values were calculated beforehand in the DFT code, with the same PAW files. A threshold shift is the vacuum step of a blank, which is the same stack with a layer of HfO₂, less this stack's.", "check_against_measurements": "This method missed its check: for six elements, differences between mean shifts were 0.32 V off, where 0.25 was allowed and predicting no change gives 0.44. That supports a large change's direction, and not its size. The other quantities are unchecked. No measured shift was compared for Ga. Measured with Sr alone, in other stacks: the most negative of five caps of unknown dose (Kirsch et al., Applied Physics Letters, 2008), whose shifts were 0.25 to 0.6 V in size (Sivasubramani et al., VLSI Symposium 2007).", "limits": "There is no silicon channel, gate metal or fixed charge, and the layer was put at the interface by hand. The potentials have no explicit long-range electrostatics. PET-MAD's energies favour large dipoles more than r²SCAN's do, so it probably exaggerates differences between layers. The slab's free faces can set its gap. The melt's height is fixed by an assumed volume for each oxide, which the added thickness mostly repeats.", "note": "This is one small glass. Its step scatters from glass to glass by 0.6 to 1.2 V, depending on the layer, so only the mean of many is a prediction. A state's shares are as the DFT code divides it among the atoms, and another division would give other shares.", "zero_of_the_shifts": "The blank only adds HfO₂ to HfO₂, which should shift nothing, yet its vacuum step lies 0.26 ± 0.05 V from that of the stack with no layer, for an unknown cause. So the zero of these shifts is unsure by about that much, and those from the blank were mostly more negative than the measured ones.", "threshold_shift_of_all_cells_V": {"mean": -0.615, "standard_error": 0.08, "cells": 128, "mean_from_the_stack_with_no_layer": -0.35}, "r2SCAN": {"vacuum_step_hafnia_less_silica_eV": -0.802, "slab_gap_eV": 4.017, "highest_filled_state_shares": {"Si": 0.03, "O": 0.95, "Hf": 0.0, "Ga": 0.01, "Sr": 0.01}, "lowest_empty_state_shares": {"Si": 0.04, "O": 0.55, "Hf": 0.26, "Ga": 0.11, "Sr": 0.04}, "threshold_shift_V": -1.219, "largest_force_left_eV_per_angstrom": 0.108, "dopants": {"Ga": {"effective_coordination_number": 4.12, "oxygen_bond_angstrom": 1.88, "share_of_its_oxygens_on_Si": 0.31, "share_of_its_oxygens_on_Hf": 0.62}, "Sr": {"effective_coordination_number": 4.32, "oxygen_bond_angstrom": 2.49, "share_of_its_oxygens_on_Si": 0.31, "share_of_its_oxygens_on_Hf": 0.69}}, "Si_O_Si_bridges": 45, "oxygens_on_one_Si": 6, "O_O_bonds": 0}, "structure_from_the_learned_potentials": {"cell_angstrom": [10.5, 10.5, 29.0], "elements": "Si O O Si O O Si O O O O O O O O O O O Si Si O Si O O O O Si Si O O Si O O Si Si O Si O Si Si O O O O Si Si O O O O O O O Si Si O O O Si Si Si O O Si O O O Si O O O Si O Hf Hf O Hf O O O Hf O O Hf O O O O O O Hf Hf Hf O O O O Hf O Hf Hf O O Hf Hf O O Hf O Hf Hf O Hf O Hf O Hf O O O O O Hf O O Hf O O O Hf O O O O O O O O O O O Hf O Hf O O Ga O O O Ga Sr Sr O Sr O Sr O Ga Ga O O", "tags": "110110010111001001101111011001000100010100000111100100100011011010001010111222122112212221121211222211121221122221121111221122121121211221221112111111111111111111", "positions_angstrom": [[4.159, 9.81, 12.817], [3.468, 6.843, 9.83], [6.627, 9.704, 5.514], [9.672, 0.753, 11.335], [8.357, 6.478, 11.926], [6.718, 4.893, 7.708], [4.509, 2.993, 8.421], [5.865, 2.935, 9.315], [7.6, 8.615, 7.806], [1.746, 2.762, 13.067], [5.823, 5.554, 12.035], [7.132, 9.464, 10.254], [5.556, 5.339, 5.371], [1.045, 4.351, 6.032], [3.884, 9.574, 9.871], [8.348, 3.036, 8.371], [1.243, 9.675, 5.645], [7.57, 4.564, 10.335], [1.162, 4.318, 12.563], [0.204, 8.68, 6.422], [4.368, 9.25, 14.306], [7.02, 9.814, 11.832], [3.038, 0.492, 12.676], [1.444, 8.403, 10.338], [4.457, 6.346, 7.49], [7.058, 8.485, 12.765], [3.059, 8.278, 10.461], [7.862, 9.688, 6.591], [9.864, 2.401, 6.334], [2.294, 5.33, 12.967], [4.021, 10.445, 8.531], [7.293, 3.114, 5.923], [2.915, 6.08, 5.398], [0.75, 2.854, 10.006], [3.371, 5.82, 8.553], [4.822, 3.277, 6.842], [7.117, 3.914, 8.952], [10.031, 10.17, 10.212], [1.555, 5.878, 6.287], [7.06, 5.928, 11.096], [3.652, 4.265, 8.971], [3.831, 10.454, 5.41], [1.917, 5.953, 7.868], [3.85, 1.557, 8.62], [6.113, 4.17, 6.369], [1.794, 1.405, 12.182], [6.776, 6.959, 9.845], [10.183, 4.463, 13.164], [5.544, 10.47, 12.178], [1.891, 1.73, 6.263], [5.171, 9.845, 7.549], [1.861, 1.748, 10.587], [8.015, 0.734, 7.08], [0.844, 2.901, 6.768], [8.165, 7.325, 13.296], [9.223, 9.119, 5.913], [2.683, 10.059, 7.695], [0.941, 3.118, 8.381], [0.046, 8.782, 9.598], [7.69, 8.208, 9.373], [2.395, 0.167, 6.208], [3.581, 8.454, 12.019], [9.321, 8.227, 13.946], [8.362, 2.306, 6.9], [0.345, 0.677, 12.498], [4.749, 7.971, 5.492], [0.517, 7.113, 6.03], [4.431, 6.442, 5.876], [9.246, 7.82, 9.724], [0.293, 8.938, 8.028], [9.831, 2.175, 10.542], [5.069, 9.499, 5.95], [6.866, 8.264, 15.507], [6.448, 2.344, 19.377], [9.002, 0.404, 18.177], [3.762, 9.2, 21.81], [4.88, 7.452, 22.098], [6.244, 0.449, 23.571], [2.74, 6.35, 18.742], [3.761, 5.705, 21.81], [4.877, 0.451, 22.096], [8.212, 0.448, 12.023], [7.661, 3.05, 14.209], [7.543, 9.194, 23.199], [3.762, 2.203, 21.808], [0.277, 7.482, 19.969], [9.012, 5.698, 21.81], [6.289, 2.195, 21.612], [8.687, 0.445, 23.621], [7.763, 6.063, 14.346], [9.278, 7.566, 18.479], [2.294, 9.199, 23.203], [1.166, 5.476, 19.523], [3.438, 3.952, 23.622], [1.005, 4.178, 10.89], [7.635, 4.108, 19.259], [8.687, 3.943, 23.62], [4.877, 3.953, 22.096], [8.692, 7.446, 23.627], [7.54, 2.194, 23.197], [3.771, 0.534, 18.123], [10.429, 9.239, 18.091], [5.19, 4.012, 19.974], [2.292, 2.201, 23.198], [4.029, 7.485, 17.788], [0.996, 3.951, 23.572], [9.014, 9.194, 21.81], [1.274, 9.375, 19.528], [5.922, 6.378, 17.646], [10.131, 7.446, 22.102], [10.127, 3.946, 22.097], [1.043, 9.19, 21.619], [7.542, 5.695, 23.199], [10.334, 0.419, 19.954], [6.407, 9.28, 19.476], [3.444, 7.453, 23.629], [1.116, 2.229, 19.477], [7.779, 7.19, 19.735], [10.336, 3.821, 20.01], [5.07, 0.377, 19.885], [6.29, 9.192, 21.615], [6.25, 7.446, 23.572], [6.561, 2.647, 15.877], [3.715, 6.667, 16.104], [6.246, 3.949, 23.57], [2.292, 5.701, 23.202], [2.401, 0.656, 19.649], [1.039, 2.195, 21.614], [7.884, 9.148, 18.131], [9.148, 3.851, 17.741], [6.29, 5.696, 21.614], [9.965, 3.755, 15.889], [1.04, 5.695, 21.616], [2.201, 3.789, 19.002], [2.555, 1.551, 16.99], [3.438, 0.452, 23.621], [9.011, 2.194, 21.806], [5.156, 9.456, 17.504], [1.0, 7.446, 23.577], [0.996, 0.451, 23.572], [8.901, 7.217, 16.559], [6.39, 5.688, 19.526], [5.129, 7.577, 19.863], [10.128, 0.445, 22.097], [7.576, 4.559, 16.56], [5.167, 2.173, 17.823], [5.662, 9.62, 15.63], [2.772, 9.109, 18.215], [5.054, 3.622, 15.098], [7.56, 0.584, 19.658], [8.716, 8.848, 15.582], [3.554, 4.061, 16.979], [5.758, 3.239, 12.746], [10.133, 5.641, 18.212], [4.096, 6.528, 13.724], [9.207, 0.006, 16.118], [0.543, 1.601, 15.494], [6.14, 0.809, 15.344], [8.924, 4.371, 14.469], [7.213, 6.404, 16.195], [10.333, 2.076, 17.921], [7.805, 2.124, 17.631]]}, "structure_after_r2SCAN": {"cell_angstrom": [10.5, 10.5, 29.0], "elements": "Si O O Si O O Si O O O O O O O O O O O Si Si O Si O O O O Si Si O O Si O O Si Si O Si O Si Si O O O O Si Si O O O O O O O Si Si O O O Si Si Si O O Si O O O Si O O O Si O Hf Hf O Hf O O O Hf O O Hf O O O O O O Hf Hf Hf O O O O Hf O Hf Hf O O Hf Hf O O Hf O Hf Hf O Hf O Hf O Hf O O O O O Hf O O Hf O O O Hf O O O O O O O O O O O Hf O Hf O O Ga O O O Ga Sr Sr O Sr O Sr O Ga Ga O O", "tags": "110110010111001001101111011001000100010100000111100100100011011010001010111222122112212221121211222211121221122221121111221122121121211221221112111111111111111111", "positions_angstrom": [[4.214, 9.931, 12.768], [3.456, 6.864, 9.827], [6.627, 9.704, 5.514], [9.722, 0.878, 11.302], [8.463, 6.581, 11.794], [6.718, 4.893, 7.708], [4.509, 2.993, 8.421], [5.864, 2.946, 9.325], [7.6, 8.615, 7.806], [1.793, 2.897, 12.987], [5.939, 5.613, 12.008], [7.121, 9.617, 10.131], [5.556, 5.339, 5.371], [1.045, 4.351, 6.032], [3.896, 9.58, 9.864], [8.348, 3.036, 8.371], [1.243, 9.675, 5.645], [7.605, 4.608, 10.298], [1.346, 4.503, 12.442], [0.204, 8.68, 6.422], [4.541, 9.502, 14.273], [7.036, 9.966, 11.705], [3.064, 0.592, 12.656], [1.461, 8.473, 10.365], [4.457, 6.346, 7.49], [7.118, 8.606, 12.576], [3.074, 8.299, 10.487], [7.862, 9.688, 6.591], [9.864, 2.401, 6.334], [2.571, 5.41, 12.806], [4.021, 10.445, 8.531], [7.293, 3.114, 5.923], [2.915, 6.08, 5.398], [0.806, 2.945, 9.997], [3.371, 5.82, 8.553], [4.822, 3.277, 6.842], [7.117, 3.914, 8.952], [10.118, 10.329, 10.151], [1.555, 5.878, 6.287], [7.142, 5.998, 11.048], [3.652, 4.265, 8.971], [3.831, 10.454, 5.41], [1.917, 5.953, 7.868], [3.85, 1.557, 8.62], [6.113, 4.17, 6.369], [1.834, 1.509, 12.143], [6.8, 7.038, 9.826], [10.397, 4.83, 13.018], [5.56, 10.602, 12.055], [1.891, 1.73, 6.263], [5.171, 9.845, 7.549], [1.907, 1.825, 10.552], [8.015, 0.734, 7.08], [0.844, 2.901, 6.768], [8.324, 7.552, 13.085], [9.223, 9.119, 5.913], [2.683, 10.059, 7.695], [0.941, 3.118, 8.381], [0.078, 8.886, 9.611], [7.701, 8.296, 9.374], [2.395, 0.167, 6.208], [3.631, 8.537, 12.036], [9.488, 8.535, 13.584], [8.362, 2.306, 6.9], [0.386, 0.791, 12.468], [4.749, 7.971, 5.492], [0.517, 7.113, 6.03], [4.431, 6.442, 5.876], [9.251, 7.978, 9.781], [0.293, 8.938, 8.028], [9.881, 2.33, 10.57], [5.069, 9.499, 5.95], [7.185, 8.674, 15.285], [6.85, 2.721, 19.13], [9.388, 0.783, 17.913], [4.159, 9.604, 21.514], [5.276, 7.856, 21.802], [6.641, 0.853, 23.275], [3.02, 6.994, 18.682], [4.157, 6.109, 21.514], [5.274, 0.855, 21.8], [8.226, 0.594, 11.918], [7.967, 3.339, 14.043], [7.94, 9.598, 22.903], [4.159, 2.607, 21.512], [0.571, 7.907, 19.702], [9.409, 6.102, 21.514], [6.685, 2.599, 21.316], [9.084, 0.849, 23.325], [7.969, 6.361, 14.194], [9.658, 7.972, 18.155], [2.691, 9.603, 22.907], [1.498, 5.908, 19.27], [3.835, 4.356, 23.326], [1.15, 4.299, 10.788], [8.023, 4.486, 19.043], [9.084, 4.347, 23.324], [5.274, 4.357, 21.8], [9.089, 7.85, 23.331], [7.936, 2.598, 22.901], [4.155, 0.926, 17.992], [10.824, 9.624, 17.771], [5.566, 4.407, 19.657], [2.688, 2.605, 22.902], [4.351, 7.918, 17.586], [1.392, 4.355, 23.276], [9.411, 9.598, 21.513], [1.646, 9.747, 19.239], [6.237, 6.764, 17.385], [10.528, 7.85, 21.806], [10.524, 4.35, 21.801], [1.44, 9.594, 21.323], [7.939, 6.099, 22.903], [10.753, 0.796, 19.643], [6.814, 9.648, 19.186], [3.84, 7.857, 23.333], [1.607, 2.613, 19.118], [8.145, 7.591, 19.404], [10.713, 4.186, 19.668], [5.475, 0.795, 19.616], [6.687, 9.596, 21.319], [6.647, 7.85, 23.276], [6.87, 2.994, 15.716], [3.939, 6.91, 16.031], [6.642, 4.353, 23.274], [2.688, 6.105, 22.906], [2.819, 0.989, 19.523], [1.435, 2.599, 21.318], [8.269, 9.541, 17.837], [9.547, 4.227, 17.566], [6.686, 6.1, 21.318], [10.299, 4.119, 15.696], [1.437, 6.099, 21.32], [2.626, 4.298, 18.876], [2.793, 2.13, 17.163], [3.835, 0.856, 23.325], [9.408, 2.598, 21.51], [5.552, 9.852, 17.306], [1.397, 7.85, 23.281], [1.393, 0.855, 23.276], [9.254, 7.611, 16.241], [6.782, 6.074, 19.25], [5.505, 7.971, 19.581], [10.525, 0.849, 21.801], [7.931, 4.931, 16.377], [5.566, 2.537, 17.566], [5.964, 10.004, 15.411], [3.123, 9.602, 17.847], [5.37, 3.998, 14.943], [7.959, 0.948, 19.399], [9.028, 9.229, 15.255], [4.019, 4.493, 16.918], [6.01, 3.273, 12.654], [10.491, 6.059, 17.918], [4.35, 6.579, 13.684], [9.544, 0.377, 15.82], [0.897, 2.011, 15.343], [6.337, 1.208, 15.032], [9.164, 4.707, 14.345], [7.545, 6.783, 16.002], [10.685, 2.452, 17.67], [8.173, 2.492, 17.395]]}, "run_times": ["melt and quench of 2 cells with the learned potential PET-MAD, 64 runs (162 atoms): 2,303 to 5,479 s each on 4 vCPUs (AMD EPYC, Intel Xeon).", "r²SCAN relaxation, 128 runs (162 atoms): 106 to 926 s each on 16 vCPUs (AMD EPYC, Intel Xeon).", "HSE06 single point, 4 runs (162 atoms): 407 to 569 s each on 16 vCPUs (AMD EPYC)."]}